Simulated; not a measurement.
{"formula": "C21H16N2O", "space_group": "Cc", "property": "relaxed structure and formation energy", "method": {"name": "r²SCAN+rVV10", "program": "dft", "known_error": "On molecular and organic crystals with hydrogen in our tests, none with a Hubbard U, it put 14 formation energies 0.1 eV per atom below their measured enthalpies, and made volumes 5% too small, on average. Its competing phases and elements may have used any of our builds. Put on one zero, their energies agreed within 0.13 meV per atom in nine of ten, but about one magnetic run in fifty ended in another state."}, "notes": ["The hull is built from a list of measured and predicted phases of these elements, in the same method. Most of those were relaxed by a learned potential and then loosely by DFT, which in a few left the potential's cell as it was.", "The formation energy leaves out zero-point energy, which matters with so much hydrogen, and in our tests those of compounds rich in N–H bonds lay 0.06 to 0.19 eV per atom below their measured enthalpies.", "The cohesive energy is relative to free atoms, and not to free molecules.", "An organic compound can lie far above the hull and still keep, since its bonds change only over high barriers.", "The groups are judged by their atoms' distances, and leave out bonds to metals.", "A label such as C1 counts that element's sites, in the structure's order.", "The formation energy is relative to graphite, H₂ molecules, O₂ molecules and N₂ molecules.", "Our list of phases has no other structure of this formula, so none was compared."], "caution": "Some of these results are doubtful; see the notes after them.", "values": {"formation_energy_eV_per_atom": -0.067, "energy_above_hull_meV_per_atom": 152, "cohesive_energy_eV_per_atom": 5.36, "band_gap_eV": 1.7, "gap_is_direct": true, "least_direct_gap_eV": 1.7, "density_g_per_cm3": 1.44, "volume_Å3_per_atom": 9.04, "magnetic_order": "none", "covalent_groups_of_non_metals_per_formula_unit": {"C21H16N2O": 1}, "dimensions_of_bonding": 0, "is_polar": true, "nearest_neighbours_Å": {"H–N": 1.02, "C–H": 1.08, "C–O": 1.24, "C–C": 1.36}, "neighbours": {"C1, C2, C3, C4, C5, C6, C7, C8, C10, C12, C14, C15, C18 and C19": "1 H at 1.08 to 1.09 Å and 2 C at 1.36 to 1.42 Å (C–C–C 120 to 121°)", "C9 and C13": "2 C at 1.37 to 1.42 Å and 1 N at 1.41 Å", "C11": "1 O at 1.24 Å and 2 N at 1.37 Å", "C16, C17, C20 and C21": "3 C at 1.39 to 1.44 Å", "H1, H2, H3, H4, H5, H6, H7, H9, H11, H12, H13, H14, H15 and H16": "1 C at 1.08 to 1.09 Å", "H8": "1 N at 1.02 Å, facing 1 O at 2.00 Å (N–H···O 146°)", "H10": "1 N at 1.02 Å, facing 1 O at 1.95 Å (N–H···O 148°)", "O": "1 C at 1.24 Å", "N1 and N2": "1 H at 1.02 Å and 2 C at 1.37 to 1.41 Å (C–N–C 122 to 123°)"}, "lowest_mixture_of_other_formulas": [{"formula": "C", "share_of_atoms": 0.475}, {"formula": "CH4", "space_group": "I-43m", "share_of_atoms": 0.25, "formation_energy_eV_per_atom": -0.258, "structure_is_from": "the Materials Project"}, {"formula": "NH3·H2O", "space_group": "Pbca", "share_of_atoms": 0.175, "formation_energy_eV_per_atom": -0.675}, {"formula": "NH3", "space_group": "P2_13", "share_of_atoms": 0.1, "formation_energy_eV_per_atom": -0.365, "structure_is_from": "the Materials Project"}], "energy_above_that_mixture_meV_per_atom": 152}, "structure": {"cell": {"a": 32.643, "b": 4.624, "c": 9.741, "beta": 100.5}, "sites": [["C", "4a", 0, 0.0022, 0], ["C", "4a", 0.0148, 0.4385, 0.2032], ["C", "4a", 0.0397, 0.0948, 0.05], ["C", "4a", 0.0472, 0.3147, 0.1528], ["C", "4a", 0.1225, 0.1754, 0.8366], ["C", "4a", 0.1304, 0.3863, 0.9398], ["C", "4a", 0.1552, 0.0414, 0.7875], ["C", "4a", 0.1714, 0.4571, 0.9972], ["C", "4a", 0.1962, 0.1157, 0.8438], ["C", "4a", 0.2042, 0.32, 0.9507], ["C", "4a", 0.2603, 0.1388, 0.7507], ["C", "4a", 0.3171, 0.3175, 0.5526], ["C", "4a", 0.3245, 0.101, 0.6581], ["C", "4a", 0.3495, 0.4392, 0.5027], ["C", "4a", 0.3642, 0.0044, 0.7063], ["C", "4a", 0.3912, 0.349, 0.5518], ["C", "4a", 0.3986, 0.1227, 0.6548], ["C", "4a", 0.4248, 0.4688, 0.5015], ["C", "4a", 0.4394, 0.0295, 0.7031], ["C", "4a", 0.4656, 0.3755, 0.5497], ["C", "4a", 0.4731, 0.1512, 0.6537], ["H", "4a", 0.0204, 0.3915, 0.7814], ["H", "4a", 0.0658, -0.0029, 0.0123], ["H", "4a", 0.0788, 0.3858, 0.1915], ["H", "4a", 0.0907, 0.1163, 0.7923], ["H", "4a", 0.1048, 0.4947, 0.9753], ["H", "4a", 0.1492, 0.1193, 0.2052], ["H", "4a", 0.178, 0.3821, 0.5793], ["H", "4a", 0.2284, 0.2341, 0.274], ["H", "4a", 0.236, 0.3678, 0.9986], ["H", "4a", 0.2914, 0.239, 0.2295], ["H", "4a", 0.2854, 0.3794, 0.5103], ["H", "4a", 0.3436, 0.3954, 0.9223], ["H", "4a", 0.3698, 0.1633, 0.2852], ["H", "4a", 0.4192, 0.3604, 0.9238], ["H", "4a", 0.445, 0.1413, 0.2808], ["H", "4a", 0.4942, 0.3317, 0.9226], ["O", "4a", 0.2608, 0.4069, 0.7508], ["N", "4a", 0.2295, 0.0177, 0.2934], ["N", "4a", 0.2907, 0.0234, 0.2077]], "relaxed_in": "r²SCAN+rVV10", "before_relaxation": {"source": "a measured one from the Crystallography Open Database", "space_group": "Cc", "cell": {"a": 33.056, "b": 4.639, "c": 10.2, "beta": 99.45}, "sites": [["C", "4a", 0, 0.0165, 0], ["C", "4a", 0.0149, 0.4198, 0.2022], ["C", "4a", 0.0386, 0.1044, 0.0475], ["C", "4a", 0.0466, 0.3062, 0.1498], ["C", "4a", 0.1278, 0.1844, 0.8388], ["C", "4a", 0.1348, 0.3794, 0.94], ["C", "4a", 0.1606, 0.0594, 0.7914], ["C", "4a", 0.1742, 0.4426, 0.9972], ["C", "4a", 0.1998, 0.1235, 0.8467], ["C", "4a", 0.2068, 0.3149, 0.9519], ["C", "4a", 0.2637, 0.1449, 0.7571], ["C", "4a", 0.3201, 0.3131, 0.5619], ["C", "4a", 0.3274, 0.1092, 0.6671], ["C", "4a", 0.3516, 0.4284, 0.5109], ["C", "4a", 0.3662, 0.022, 0.714], ["C", "4a", 0.3927, 0.3435, 0.5577], ["C", "4a", 0.4001, 0.1334, 0.6617], ["C", "4a", 0.4257, 0.4559, 0.5054], ["C", "4a", 0.4403, 0.0479, 0.7073], ["C", "4a", 0.4659, 0.3694, 0.5515], ["C", "4a", 0.4737, 0.161, 0.6549], ["H", "4a", 0.0204, 0.4463, 0.7706], ["H", "4a", 0.0603, 0.0286, 0.0111], ["H", "4a", 0.0733, 0.3625, 0.182], ["H", "4a", 0.1011, 0.1355, 0.8017], ["H", "4a", 0.1129, 0.4691, 0.97], ["H", "4a", 0.1557, 0.0699, 0.2209], ["H", "4a", 0.179, 0.4271, 0.5673], ["H", "4a", 0.2324, 0.207, 0.272], ["H", "4a", 0.2334, 0.3571, 0.9919], ["H", "4a", 0.2934, 0.22, 0.221], ["H", "4a", 0.2933, 0.3676, 0.5279], ["H", "4a", 0.3463, 0.434, 0.944], ["H", "4a", 0.3706, 0.1137, 0.282], ["H", "4a", 0.4207, 0.4075, 0.9379], ["H", "4a", 0.4452, 0.0886, 0.2748], ["H", "4a", 0.4956, 0.3793, 0.9327], ["O", "4a", 0.264, 0.4124, 0.757], ["N", "4a", 0.2333, 0.0081, 0.299], ["N", "4a", 0.2937, 0.0141, 0.2178]]}}, "measured": ["Measured at an unlisted temperature: a = 33.056 Å, b = 4.639 Å, c = 10.200 Å and β = 99.45° (Journal of the American Chemical Society, 2013; COD 4119657). The relaxed volume is 6.3% smaller. In the measured cell, the relaxed fractional coordinates put every atom but H within 0.14 Å of its measured place, and every H within 0.30 Å. A measured place of H is often rough, above all where it was found with X-rays, which hardly see H and put it too near the atom that it is bonded to."], "notes_on_the_results": {"notes": ["DFT reaches this structure both by itself and after a learned potential has taken the relaxation's first steps. No distortion of lower symmetry was looked for, except any that an order of spins or orbitals brings, so the crystal may be unstable against one.", "Its volume ends 6% smaller than in the measured structure from which it began. The calculation leaves out thermal and zero-point expansion.", "The strongest bonds, judged by their lengths, form separate C₂₁H₁₆ON₂ groups, and the shortest contact between those is H–O at 1.95 Å. Between atoms other than H it is O–N at 2.87 Å.", "No moments survive from a start with parallel spins.", "The band gap is direct, at the zone-boundary point k = (0.5, 0.5, 0). Here k is in the reciprocal axes of the conventional cell.", "In our tests on crystals of molecules, so narrow a gap in r²SCAN+rVV10 was typically 25 to 40% narrower than HSE06's, which may itself be too narrow."]}, "run_times": {"relaxation_and_ground_state": ["The learned potential PET-MAD, first guess at the structure, which DFT may not use (80 atoms): 45 s on 4 vCPUs (Intel Xeon).", "r²SCAN+rVV10 single point, 2 runs (80 atoms, 15 k-points, spin-polarised): 22 to 25 s each on 16 vCPUs (AMD EPYC).", "r²SCAN+rVV10 relaxation, 4 runs (80 atoms): from 16 s (15 k-points, 2 steps) to 58 s (10 k-points, 11 steps) on 16 vCPUs, summing to 2.5 min.", "r²SCAN+rVV10 single point with band energies, 2 runs (80 atoms, 15 k-points): 36 s (bands at 36 k-points) and 36 s (bands at 26 k-points) on 16 vCPUs (AMD EPYC).", "Together these used 74 vCPU-minutes."]}}